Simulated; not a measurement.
{"formula": "Nb3Au", "space_group": "Pm-3n", "property": "relaxed structure and ground state", "method": {"name": "PBE+D3", "program": "dft", "in_general": "The crystal is relaxed with density functional theory in a plane-wave PAW code, using PBE+D3, with spin. That is PBE, a GGA functional, with the D3(BJ) correction for dispersion forces. DFT starts from a learned potential's guess (PET-MAD or PET-OMat) where that lies near the starting structure, and from the starting structure too where the guess goes far. A few collinear magnetic orders are tried wherever a moment survives, and the relaxation keeps the starting symmetry unless such an order lowers it. All this is at 0 K, for perfectly ordered crystals, without zero-point energy, spin–orbit coupling or a Hubbard U."}, "values": {"volume_Å3_per_atom": 17.31, "density_g_per_cm3": 11.41, "formation_energy_eV_per_atom": -0.113, "band_gap_eV": 0.0, "magnetic_order": "none"}, "structure": {"cell": {"a": 5.174}, "sites": [["Nb", "6c", 0.25, 0, 0.5], ["Au", "2a", 0, 0, 0]], "relaxed_in": "PBE+D3", "starting_structure": "a measured one from the Crystallography Open Database", "before_relaxation": {"space_group": "Pm-3n", "cell": {"a": 5.208}, "sites": [["Nb", "6c", 0.25, 0, 0.5], ["Au", "2a", 0, 0, 0]]}}, "measured": ["Measured at an unlisted temperature: a = 5.208 Å (Flükiger et al., Physics Letters A, 1969; COD 1510254). The relaxed volume is 1.9% smaller."], "notes_on_the_results": {"notes": ["Relaxed Nb₃Au: space group Pm-3n, 8 atoms in the primitive cell, 17.31 Å³ per atom, 11.41 g/cm³", "Neighbours: Nb has 10 Nb (2 at 2.59 and 8 at 3.17 Å) and 4 Au at 2.89 Å. Au has 12 Nb at 2.89 Å [icosahedron].", "Formation energy: −0.113 eV per atom, from bcc Nb (space group Im-3m) and fcc Au (space group Fm-3m).", "Magnetism: no moments. No lower state came from starting with parallel or opposed spins. The first, coarse run had moments, which died in the relaxation.", "Band gap (PBE+D3): none, so it is a metal. The density of states at the Fermi level, averaged over about 0.1 eV, is 1.63 per eV per atom."]}, "run_times": {"this_calculation": ["PBE+D3 single point, 11 runs: from 5 s (8 atoms, 256 k-points, spin-polarised, light settings) to 30 s (16 atoms, 128 k-points, spin-polarised, light settings) on 4 vCPUs, summing to 2.3 min.", "PBE+D3 relaxation, 2 runs (8 atoms, 256 k-points, spin-polarised, 5 steps): 9 to 14 s each on 4 vCPUs (Intel Xeon).", "PBE+D3 single point with band energies (8 atoms, 500 k-points, bands at 78 k-points): 12 s on 4 vCPUs (Intel Xeon).", "s-dftd3, D3 dispersion energies at several volumes (8 atoms): 1 s on 4 vCPUs (AMD EPYC).", "Together these used 12 vCPU-minutes."]}}